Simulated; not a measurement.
{"formula": "Sr2SnS3F2", "space_group": "Pnma", "property": "relaxed structure and ground state", "method": {"name": "B3LYP", "program": "dft", "in_general": "The crystal is relaxed with density functional theory in a plane-wave PAW code, using B3LYP, a hybrid functional that was fitted to molecules, with a fifth of exact exchange, with spin. DFT starts from a learned potential's guess (PET-MAD or PET-OMat) where that lies near the starting structure, and from the starting structure too where the guess goes far. A few collinear magnetic orders are tried wherever a moment survives, and the relaxation keeps the starting symmetry unless such an order lowers it. All this is at 0 K, for perfectly ordered crystals, without zero-point energy, spin–orbit coupling, a Hubbard U or long-range dispersion forces. Here r²SCAN relaxes each crystal first and searches its magnetic orders. B3LYP then relaxes it again on a coarser k-mesh, and its energy is corrected to the usual mesh by the change that r²SCAN shows between the two. In HSE06, where we tested it, that leaves an error of about 2 meV per atom in an insulator, and up to 20 in a metal. Where both functionals give a crystal no moments and a gap of over 0.15 eV, and r²SCAN shows that the coarser mesh displaces its structure, that is corrected in the same way."}, "values": {"volume_Å3_per_atom": 22.13, "density_g_per_cm3": 4.02, "formation_energy_eV_per_atom": -2.377, "band_gap_eV": 3.45, "least_direct_gap_eV": 3.45, "magnetic_order": "none"}, "structure": {"cell": {"a": 6.063, "b": 19.169, "c": 6.094}, "sites": [["Sr", "8d", 0.2473, 0.0723, -0.0013], ["Sn", "4c", 0.3386, 0.25, 0.5721], ["S", "4c", 0.2433, 0.25, -0.0324], ["S", "8d", 0.2571, 0.6334, -0.0167], ["F", "8d", 0.0011, 0.5002, 0.2522]], "relaxed_in": "B3LYP", "starting_structure": "a measured one from the Crystallography Open Database", "before_relaxation": {"space_group": "Pnma", "cell": {"a": 5.936, "b": 18.842, "c": 5.949}, "sites": [["Sr", "8d", 0.247, 0.0736, 0.002], ["Sn", "4c", 0.335, 0.25, 0.553], ["S", "4c", 0.245, 0.25, 0.001], ["S", "8d", 0.246, 0.6338, 0.006], ["F", "8d", 0.027, 0.503, 0.232]]}}, "measured": ["Measured at an unlisted temperature: a = 5.936 Å, b = 18.842 Å and c = 5.949 Å (Inorganic Chemistry 45, 917, 2006; COD 4343867). The relaxed volume is 6.4% larger. In the measured cell, the relaxed fractional coordinates put every atom within 0.21 Å of its measured place."], "notes_on_the_results": {"notes": ["Relaxed Sr₂SnS₃F₂: space group Pnma, 32 atoms in the primitive cell, 22.13 Å³ per atom, 4.02 g/cm³", "Neighbours: Sr has 4 F (2 at 2.55, 1 at 2.56 and 1 at 2.57 Å) and 5 S at 3.18 to 3.41 Å [1 more S at 3.95 Å]. Sn has 4 S (2 at 2.37, 1 at 2.47 and 1 at 2.48 Å) [SnS₄, with angles of 99, 103, 109 and 141°]. S1 has 2 Sn at 2.47 and 2.48 Å (98° apart) and 2 Sr at 3.41 Å. S2 has 1 Sn at 2.37 Å and 4 Sr at 3.18 to 3.35 Å. F has 4 Sr (2 at 2.55, 1 at 2.56 and 1 at 2.57 Å). The shortest Sn–Sn distance is 3.73 Å.", "DFT ends in this structure both from the starting structure and from a learned potential's guess. Those two relaxations were in r²SCAN, from whose result B3LYP went on.", "Formation energy: −2.377 eV per atom, from fcc Sr (space group Fm-3m), grey Sn (space group Fd-3m), orthorhombic S₈ (space group Fddd) and F₂ molecules.", "Magnetism: no moments.", "r²SCAN had relaxed the crystal to 21.06 Å³ per atom.", "Band gap (B3LYP): 3.45 eV, direct, at Γ. On this structure r²SCAN's gap is 2.47 eV, and direct."]}, "run_times": {"this_calculation": ["The learned potential PET-MAD, first guess at the structure, which DFT may not use (32 atoms): 13 s on 4 vCPUs (Intel Xeon).", "r²SCAN single point, 3 runs (32 atoms): from 14 s (12 k-points) to 34 s (16 k-points, spin-polarised) on 4 vCPUs (AMD EPYC), summing to 70 s.", "r²SCAN single point, 2 runs (32 atoms): 12 s (72 k-points) and 18 s (80 k-points) on 16 vCPUs (AMD EPYC).", "r²SCAN relaxation, 2 runs (32 atoms, 5 steps): 10 s (12 k-points) and 13 s (16 k-points) on 16 vCPUs (AMD EPYC).", "B3LYP relaxation (32 atoms, 12 k-points, 6 steps): 72 s on 32 vCPUs (AMD EPYC).", "r²SCAN single point with band energies (32 atoms, 16 k-points, bands at 48 k-points): 23 s on 16 vCPUs (AMD EPYC).", "r²SCAN single point with band energies (32 atoms, 16 k-points, bands at 4 k-points): 17 s on 4 vCPUs (AMD EPYC).", "B3LYP single point (32 atoms, 18 k-points): 37 s on 32 vCPUs (AMD EPYC).", "Together these used 85 vCPU-minutes."]}}